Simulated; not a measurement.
{"formula": "La2Pt6AlSi", "space_group": "Pmmn", "property": "plasma frequency and Fermi velocity", "method": {"name": "r²SCAN", "program": "The DFT code and BoltzTraP2 26.3.1", "known_error": "In our tests on 28 metals, its plasma frequencies missed the measured ones by 13% in the median and were mostly too high, most of all in the magnets Fe and FeSn, at 1.7 and 2.6 times the measured."}, "notes": ["BoltzTraP2 interpolated the bands from 12288 irreducible k-points. The sums over the Fermi surface are at 300 K, without spin–orbit coupling. The plasma frequency is Drude's, unscreened. All electrons are taken to have one mean free path λ, which isn't calculated. Correlations that make electrons heavier are left out."], "structure": {"origin_choice": 2, "cell": {"a": 5.575, "b": 8.693, "c": 8.21}, "sites": [["La", "4e", 0.25, 0.5037, 0.2226], ["Pt", "4e", 0.25, 0.5008, 0.6108], ["Pt", "4f", 0.0017, 0.25, 0.5047], ["Pt", "4f", 0.5017, 0.25, 0.0171], ["Al", "2a", 0.25, 0.25, 0.7672], ["Si", "2b", 0.25, 0.75, 0.7428]], "relaxed_in": "r²SCAN", "starting_structure": "a calculated one from the Alexandria database"}, "values": {"plasma_frequency_eV": 3.33, "rms_fermi_velocity_1e5_m_per_s": 4.3, "resistivity_times_mean_free_path_1e-16_ohm_m2": 20.7, "lowest_plasma_frequency_eV": 2.8, "highest_plasma_frequency_eV": 3.71, "resistivity_times_mean_free_path_along_best_axis_1e-16_ohm_m2": 16.4, "resistivity_times_mean_free_path_along_worst_axis_1e-16_ohm_m2": 26.9}, "ground_state": {"method": "r²SCAN", "program": "dft", "energy_above_hull_meV_per_atom": 46, "magnetic_order": "none"}, "notes_on_the_results": {"notes": ["The plasma frequency is 3.71 eV along a, 3.41 along c and 2.80 along b, with a root mean square of 3.33. On their own k-mesh, these sums have 0.46 states per eV and atom at the Fermi level.", "The resistivity times λ is 16.4 × 10⁻¹⁶ Ω m² along a, 21.2 along c and 26.9 along b, with a harmonic mean of 20.7."]}, "run_times": {"this_property": ["r²SCAN single point with band energies, 42 runs (20 atoms, 120 k-points): from 30 s (bands at 48 k-points) to 4.0 min (bands at 561 k-points) on 16 vCPUs (Intel Xeon), summing to 58 min.", "BoltzTraP2, band interpolation and Boltzmann transport, 5 runs (20 atoms, 10 bands): from 4 s (48 irreducible k-points) to 21 s (1,632 irreducible k-points) on 4 vCPUs (AMD EPYC), summing to 40 s.", "BoltzTraP2, band interpolation and Boltzmann transport, 2 runs (20 atoms, 10 bands): 58 s (4,488 irreducible k-points) and 6.0 min (12,288 irreducible k-points) on 32 vCPUs (AMD EPYC).", "Together these used 19 vCPU-hours."]}}